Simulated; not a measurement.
{"formula": "Rb4IrO4", "space_group": "I4/m", "property": "Bader charges", "method": {"name": "r²SCAN, with Bader's analysis of the density", "program": "our DFT code", "known_error": "In our tests on over 100 crystals, our DFT code's and VASP's mean charges of an element differed by 0.01 e in the median, and by about 0.3 e at most, in perchlorates, where our DFT code's match a calculation with all the electrons."}, "notes": ["A Bader charge is not an oxidation state: in a salt it's usually smaller, and in an alloy it also counts how the atoms share the space.", "Our own script averages the atoms' charges, and gives any maximum of the density on a bond between two like atoms of a non-metal or metalloid to those atoms.", "The values leave out spin–orbit coupling.", "The remaining notes are on the crystal's structure and ground state.", "With spin–orbit coupling a gap in r²SCAN is usually too narrow, so it needn't be nearer the real one than the gap without.", "The magnetic orders were compared without spin–orbit coupling, which is strong on Ir, and can change which is lowest.", "r²SCAN can choose the wrong magnetic order, or give one to a crystal that really has none."], "caution": "The crystal's structure or ground state is in some doubt; see the notes after the results.", "values": {"mean_charges_e": {"Rb": 0.82, "Ir": 1.32, "O": -1.16}, "mean_basin_volumes_Å3": {"Rb": 25.5, "Ir": 21.9, "O": 16.1}}, "structure": {"cell": {"a": 8.177, "c": 5.628}, "sites": [["Rb", "8h", 0.2064, 0.4075, 0], ["Ir", "2a", 0, 0, 0], ["O", "8h", 0.0715, 0.7762, 0]], "relaxed_in": "r²SCAN", "starting_structure": "a calculated one from the Alexandria database"}, "ground_state": {"method": "r²SCAN", "program": "our DFT code", "energy_above_hull_meV_per_atom": 7, "magnetic_order": "antiferromagnetic"}, "notes_on_the_results": {"notes": ["The remaining notes are on the crystal's structure and ground state.", "The crystal lies 7 meV per atom above another structure of this formula, one built by analogy with a form of Cs₄IrO₄, in space group C2/m.", "Without a U, the gap in r²SCAN of a compound with moments on an open d shell can be several times too narrow."]}, "run_times": {"this_property": ["Our DFT code, r²SCAN single point with Bader charges (18 atoms, 128 k-points, spin-polarised): 71 s on 16 vCPUs (Intel Xeon)."]}}